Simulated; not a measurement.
{"formula": "ZnC2O4", "space_group": "P2_1/c", "property": "point defect", "of": {"defect": "N on O's site", "site": ["O", "4e", 0.2015, 0.2029, 0.8223]}, "method": {"name": "HSE06 supercell at one k-point, with the atoms held where r²SCAN left them after a search in PBEsol, and corrected for its size", "program": "VASP 6.6.1, with our DFT code for the band gap and the permittivities, and pydefect 0.10.1 for the correction"}, "notes": ["Only the nearest neighbours are listed, so longer bonds may be left out.", "The remaining notes are on the crystal's structure and ground state.", "The gap in r²SCAN is typically 20 to 30% too narrow, by our tests."], "caution": "Some of these results are doubtful; see the notes after them.", "structure": {"cell": {"a": 5.331, "b": 5.118, "c": 6.132, "beta": 119.68}, "sites": [["Zn", "2a", 0, 0, 0], ["C", "4e", 0.4554, 0.1182, 0.9101], ["O", "4e", 0.2015, 0.2029, 0.8223], ["O", "4e", 0.3574, 0.7099, 0.6351]], "relaxed_in": "r²SCAN", "starting_structure": "a calculated one from the Materials Project"}, "values": {"host_band_gap_eV": 5.18, "stable_charges": [0, -1], "further_charges_may_be_stable": true, "transition_levels": [{"charges": "0/-1", "above_valence_band_eV": 1.65, "below_conduction_band_eV": 3.54}]}, "ground_state": {"method": "r²SCAN", "program": "our DFT code", "energy_above_hull_meV_per_atom": 81, "magnetic_order": "none"}, "notes_on_the_results": {"notes": ["Charges from +1 to −1 were calculated, in a supercell of 84 atoms whose images lie 10.2 Å apart. There, at one mean-value k-point, away from Γ, VASP relaxed ten defect structures with PBEsol, and then, with r²SCAN, the best at each charge that the defect held. A relaxation stops, often at its first step in the second functional, once it is predicted to gain under 4 meV more in the first or 8 meV in the second, and that gain is counted. One that runs out of steps may have up to 50 meV left. The size correction (after Kumagai and Oba) uses a static permittivity of 7 to 24 by axis. Of two sites it is on the one that is lowest at a charge of −1, by 0.31 eV in PBEsol. Its other charges were started only there, and on another site its levels may differ.", "VASP then ran HSE06 on three of the defect's structures and on the perfect cell, with the atoms held. Those are the states that were stable in r²SCAN or might become so, and the hybrid hasn't tested any other charge. The valence-band top is the perfect cell's highest level, moved by r²SCAN's step from its k-point to the true top, and the gap of 5.2 eV is HSE06's by our DFT code.", "The study in r²SCAN has these doubts. At a charge of +1, but for the move of the valence-band top to HSE06's, holes are bound hardly more deeply than in the perfect crystal, if at all, and may lie on the host. So that charge isn't counted. Whether a charge more positive than 0 is stable isn't known, since that turns on an energy that this method can't give. The hybrid ran only on its structures, so a level beside a charge of +1 isn't settled here either.", "As the Fermi level rises through the gap, the defect's charge goes from 0 to −1. (0/−1) lies 1.65 eV above the valence-band top and 3.54 eV below the conduction-band bottom. No positive state was found to be stable in the gap (though the crossing (+1/0) lies only 0.27 eV inside the valence band).", "Counting from the valence-band top, the study from r²SCAN's energies, in the same gap, has (+1/0) at 0.59 eV; (0/−1) at 1.84 eV. Not all of that study's levels are settled.", "At a charge of −1, it has 1 C at 1.28 Å, where O had 1 C at 1.26 Å. At a charge of 0, with one unpaired electron and 60% of the atoms' spin on one N, it has 1 C at 1.28 Å, where O had 1 C at 1.26 Å.", "At a charge of +1, HSE06 leaves a force of 1.1 eV/Å, net of any in the perfect cell, on an atom of a localised state that misses being stable by 0.27 eV, so that state might gain up to some tenths of an eV by relaxing.", "HSE06 often makes so wide a gap too narrow, by a few tenths of an eV or, in the widest, by over 2 eV, so levels may lie further from one edge or both than is given, and one just inside the true gap may be missed."], "on_the_method": {"known_error": "Only two deep acceptors' levels were checked, which were 0.06 and 0.13 eV deeper than measured."}}, "run_times": {"this_property": ["Our DFT code, r²SCAN single point (14 atoms, 72 k-points): 7 s on 4 vCPUs (AMD EPYC).", "Our DFT code, HSE06 single point with band energies (14 atoms, 36 k-points, bands at 1 k-point): 26 s on 16 vCPUs (AMD EPYC).", "Our DFT code, r²SCAN single point with band energies (14 atoms, 144 k-points, bands at 4 k-points): 10 s on 4 vCPUs (AMD EPYC).", "Our DFT code, r²SCAN DFPT Γ-point phonons, permittivity and Born charges with their ground state (14 atoms, 72 k-points, further k-points of its own for the field's response): 23 s on 16 vCPUs (AMD EPYC).", "pydefect, finite-size charge corrections, 11 runs: 2 to 3 s each on 4 vCPUs, summing to 28 s.", "Its runs, timed or not, include those on the perfect crystal, and the semilocal search for the defect's structures."]}}